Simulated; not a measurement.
{"formula": "Sr2Bi", "space_group": "I4/mmm", "property": "electron–phonon coupling and superconductivity", "method": {"name": "An attempt at harmonic phonons and their coupling to the electrons by linear response in r²SCAN, without spin–orbit coupling, and then at the isotropic Eliashberg equations, with an assumed μ* of 0.13, the conventional value (arXiv:cond-mat/9604124), which we take at the phonons' root mean square energy", "program": "dft"}, "notes": ["Spin–orbit coupling is left out, which may matter with Bi.", "The second relaxation and the linear response have no dispersion forces."], "caution": "Some of these results are doubtful; see the notes after them.", "values": {"electron_phonon_coupling_lambda": null, "superconducting_temperature_K": null}, "structure": {"cell": {"a": 5.083, "c": 17.989}, "sites": [["Sr", "4c", 0, 0.5, 0], ["Sr", "4e", 0, 0, 0.1771], ["Bi", "4e", 0, 0, 0.3646]], "relaxed_in": "r²SCAN+rVV10", "starting_structure": "a calculated one from the Materials Project"}, "ground_state": {"method": "r²SCAN+rVV10", "program": "dft", "energy_above_hull_meV_per_atom": 25, "magnetic_order": "none"}, "notes_on_the_results": {"notes": ["No value is given. It is a semimetal or a poor metal, with a plasma energy of 0.9 eV in r²SCAN, whose few carriers depend too much on the functional and the mesh.", "The run's numbers follow all the same. They may be far off.", "The DFT code relaxed the crystal again in r²SCAN, where its volume is 2.1% larger. Linear response gave its harmonic phonons and their coupling to the electrons, on a mesh that stands for a supercell 14 Å wide. The electrons' smearing of 0.4 eV, with which the phonons were calculated, can hide a weak charge-density wave. For the sums over the Fermi surface, the phonons and their coupling were interpolated onto a much denser mesh.", "Coupling: λ = 0.07, with 0.28 states per eV per atom at r²SCAN's Fermi level. The phonons that couple have a logarithmic mean of 7.7 meV and a root mean square of 9.6 meV, so λ⟨ω²⟩ = 6 meV². That product goes inversely as the mass of the atoms that move, so it weighs light atoms most, and compares the strength of scattering only between crystals of like masses. The highest phonon is 18.5 meV.", "Phonons under 8.2 meV give half of λ. By wavevector, the 12% of the zone that couples most strongly gives half. The three lowest of the 18 branches give 25%. By the atoms that move, Sr gives 0.04 and Bi gives 0.03.", "Transition: the isotropic Eliashberg equations give none down to 0.1 K with an assumed repulsion of μ* = 0.13, or even 0.10.", "The coupling makes the electrons 1 + λ = 1.07 times as heavy, and with that their heat capacity over the temperature is γ = 2.12 mJ/(mol K²) per formula unit. The bands alone give a plasma energy of E = 0.9 eV and a Fermi speed of v = 0.20 × 10⁶ m/s, in the mean over directions. With no isotropic transition, no gap, penetration depth or coherence length is given.", "With an eighth of the points on the mesh for the Fermi surface, λ comes out 5% higher. The density of states on the mesh for the Fermi surface is 11% below the converged one, so λ is probably about as much too low. The figure that is given for the states at the Fermi level is the converged one, and not the mesh's. The phonons' own mesh wasn't refined. The phonons were calculated directly at none of the wavevectors that would double the primitive cell, so an instability there could be missed."], "on_the_method": {"known_error": "In our tests on 39 superconductors it gave 0.3 to 5.5 times the measured transition temperature, and typically 1.3 times, on 20 its λ was typically 1.5 times the value inferred from experiment, and a few metals that hardly superconduct, or don't, got transitions of up to 12 K. Those runs had passed the checks that this one failed."}}, "run_times": {"this_property": ["r²SCAN single point (6 atoms, 75 k-points): 7 s on 4 vCPUs (AMD EPYC).", "r²SCAN relaxation (6 atoms, 243 k-points, 5 steps): 19 s on 4 vCPUs (AMD EPYC).", "r²SCAN relaxation (6 atoms, 392 k-points, 2 steps): 7 s on 16 vCPUs (AMD EPYC).", "r²SCAN DFPT electron–phonon coupling with its ground state, Boltzmann resistivity and Eliashberg equations (6 atoms, 72 k-points, 9-point q-mesh, 1,944-point fine k- and q-mesh): 34 min on 16 vCPUs (AMD EPYC).", "Together these used 9.1 vCPU-hours."]}}